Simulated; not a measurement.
{"formula": "CsBiTeO6", "space_group": "P312", "property": "relaxed structure and formation energy", "method": {"name": "r²SCAN", "program": "dft", "known_error": "On oxides and halides in our tests, it missed measured formation enthalpies by 0.07 eV per atom and volumes by 1% on average. Its competing phases and elements may have used any of our builds. Put on one zero, their energies agreed within 0.13 meV per atom in nine of ten, but about one magnetic run in fifty ended in another state."}, "notes": ["A learned potential took the relaxation's first steps, and DFT finished it. No distortion of lower symmetry was looked for, except any that an order of spins or orbitals brings, so the crystal may be unstable against one.", "The values with spin–orbit coupling rest on a further run, with no atom moved. All the others leave it out. In our tests on four compounds of Pb, formation energies lay 0.12 eV per atom below measured enthalpies on average without the coupling, and 0.03 below with it.", "The hull is built from a list of measured and predicted phases of these elements, in the same method. Most of those were relaxed by a learned potential and then loosely by DFT, which in a few left the potential's cell as it was.", "Without spin–orbit coupling, which lowers free atoms of Tl, Pb, Bi and Po, the cohesive energy is too high.", "The formation energy is relative to bcc Cs, rhombohedral Bi, trigonal Te and O₂ molecules.", "The gap in r²SCAN is typically 20 to 30% too narrow, by our tests."], "values": {"formation_energy_eV_per_atom": -1.212, "energy_above_hull_meV_per_atom": 27, "cohesive_energy_eV_per_atom": 3.69, "band_gap_eV": 2.09, "gap_is_direct": false, "least_direct_gap_eV": 2.22, "density_g_per_cm3": 5.41, "volume_Å3_per_atom": 19.28, "magnetic_order": "none", "formation_energy_with_spin_orbit_eV_per_atom": -1.154, "band_gap_with_spin_orbit_eV": 2.11, "least_direct_gap_with_spin_orbit_eV": 2.24, "dimensions_of_bonding": 3, "is_polar": false, "nearest_neighbours_Å": {"Te–O": 1.95, "Bi–O": 2.12, "Cs–O": 3.09}, "neighbours": {"Cs": "6 O at 3.09 Å", "Bi": "6 O at 2.12 Å [BiO₆ octahedron, angles 75 to 99°]", "Te": "6 O at 1.95 Å [TeO₆ octahedron, angles 83 to 99°]", "O": "1 Te at 1.95 Å, 1 Bi at 2.12 Å (Te–O–Bi 101°) and 1 Cs at 3.09 Å"}, "lowest_mixture_of_other_formulas": [{"formula": "Bi2TeO6", "space_group": "P2_1/c", "share_of_atoms": 0.5, "formation_energy_eV_per_atom": -1.263, "structure_is_from": "our own calculations"}, {"formula": "Cs2TeO4", "space_group": "Pnma", "share_of_atoms": 0.389, "formation_energy_eV_per_atom": -1.53, "structure_is_from": "the Materials Project"}, {"formula": "O2", "space_group": "C2/m", "share_of_atoms": 0.111, "formation_energy_eV_per_atom": -0.028, "structure_is_from": "the Materials Project"}], "energy_above_that_mixture_meV_per_atom": 18}, "structure": {"cell": {"a": 5.43, "c": 6.798}, "sites": [["Cs", "1a", 0, 0, 0], ["Bi", "1d", "1/3", "2/3", 0.5], ["Te", "1f", "2/3", "1/3", 0.5], ["O", "6l", 0.3975, 0.0234, 0.6667]], "relaxed_in": "r²SCAN", "before_relaxation": {"source": "a calculated one from the Alexandria database", "space_group": "P312", "cell": {"a": 5.52, "c": 6.842}, "sites": [["Cs", "1a", 0, 0, 0], ["Bi", "1d", "1/3", "2/3", 0.5], ["Te", "1f", "2/3", "1/3", 0.5], ["O", "6l", 0.3999, 0.0249, 0.6695]]}}, "notes_on_the_results": {"notes": ["Through its 6 O, Bi shares edges with 3 Te. Through its 6 O, Te shares edges with 3 Bi. That count leaves out Cs.", "The crystal lies 27 meV per atom above another structure of this formula, one from our own calculations in space group Imma. That structure has a formation energy of −1.239 eV per atom and 16.1 Å³ per atom, and is listed with 18 atoms in its primitive cell. On its own mesh of k-points, that structure's gap is 0.7 eV in r²SCAN (a full calculation, which looks between those k-points, may find it up to 1 eV narrower, or closed).", "No moments survive from a start with parallel spins.", "The band gap is indirect, from a point near k = (0.35, 0.31, 0.4) to Γ. The least direct gap lies at Γ. Here k is in the reciprocal axes of the conventional cell."]}, "run_times": {"relaxation_and_ground_state": ["The learned potential PET-MAD, first guess at the structure, which DFT may not use (9 atoms): 17 s on 4 vCPUs (AMD EPYC).", "r²SCAN single point, 3 runs (9 atoms): from 8 s (48 k-points) to 24 s (294 k-points) on 4 vCPUs (Intel Xeon), summing to 46 s.", "r²SCAN relaxation (9 atoms, 81 k-points, 4 steps): 6 s on 4 vCPUs (AMD EPYC).", "r²SCAN single point with band energies, 3 runs (9 atoms, 81 k-points): from 7 s (bands at 55 k-points) to 10 s (bands at 12 k-points) on 4 vCPUs, summing to 27 s.", "r²SCAN+SOC single point with band energies (9 atoms, 48 k-points, bands at 11 k-points): 9 s on 4 vCPUs (AMD EPYC).", "Together these used 7.0 vCPU-minutes."]}}